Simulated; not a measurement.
{"formula": "Sc3PtO", "space_group": "Cmcm", "property": "plasma frequency and Fermi velocity", "method": {"name": "r²SCAN", "program": "The DFT code and BoltzTraP2 26.3.1", "known_error": "In our tests on 28 metals, its plasma frequencies missed the measured ones by 13% in the median and were mostly too high, most of all in the magnets Fe and FeSn, at 1.7 and 2.6 times the measured."}, "notes": ["BoltzTraP2 interpolated the bands from 551 irreducible k-points. The sums over the Fermi surface are at 300 K, without spin–orbit coupling. The plasma frequency is Drude's, unscreened. All electrons are taken to have one mean free path λ, which isn't calculated. Correlations that make electrons heavier are left out."], "caution": "The crystal's structure or ground state is in some doubt; see the notes after the results.", "values": {"plasma_frequency_eV": 2.4, "rms_fermi_velocity_1e5_m_per_s": 2.28, "resistivity_times_mean_free_path_1e-16_ohm_m2": 21.2, "lowest_plasma_frequency_eV": 1.69, "highest_plasma_frequency_eV": 3.09, "resistivity_times_mean_free_path_along_best_axis_1e-16_ohm_m2": 13.2, "resistivity_times_mean_free_path_along_worst_axis_1e-16_ohm_m2": 39.4}, "structure": {"cell": {"a": 3.355, "b": 11.334, "c": 8.665}, "sites": [["Sc", "4c", 0, 0.0562, 0.25], ["Sc", "8f", 0, 0.3697, 0.0617], ["Pt", "4c", 0, 0.7456, 0.25], ["O", "4a", 0, 0, 0]], "relaxed_in": "r²SCAN", "starting_structure": "a calculated one from the Open Quantum Materials Database"}, "ground_state": {"method": "r²SCAN", "program": "dft", "energy_above_hull_meV_per_atom": 55, "magnetic_order": "none"}, "notes_on_the_results": {"notes": ["The plasma frequency is 3.09 eV along a, 2.19 along c and 1.69 along b, with a root mean square of 2.40. On their own k-mesh, these sums have 0.70 states per eV and atom at the Fermi level.", "The resistivity times λ is 13.2 × 10⁻¹⁶ Ω m² along a, 24.8 along c and 39.4 along b, with a harmonic mean of 21.2.", "The remaining notes are on the crystal's structure and ground state.", "The crystal lies 55 meV per atom above another structure of this formula, one built by analogy in space group I4/mcm."]}, "run_times": {"this_property": ["r²SCAN single point with band energies, 5 runs (10 atoms, 288 k-points): from 10 s (bands at 88 k-points) to 22 s (bands at 320 k-points) on 16 vCPUs (AMD EPYC), summing to 77 s.", "BoltzTraP2, band interpolation and Boltzmann transport, 3 runs (10 atoms, 7 bands): from 3 s (551 irreducible k-points) to 4 s (238 irreducible k-points) on 4 vCPUs (AMD EPYC), summing to 11 s.", "Together these used 21 vCPU-minutes."]}}